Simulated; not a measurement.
{"film": "organosilicate glass (SiCOH) with CH₂ as a quarter of its bridges", "guest": "Rb", "charge": "+1", "method": "Plane-wave PAW DFT in our DFT code, at Γ, in fixed periodic cells with one added atom of the guest. Many starts were proposed by a learned potential, and r²SCAN found every structure here, with a cutoff of 330 eV, coarse grids and a held total spin. Energies are single points at those structures, with a free spin and the program's search for lower electronic states, in r²SCAN, r²SCAN+rVV10 and PBEsol at 570 eV, and in HSE06 and DD-PBE0 at 510 eV. (The cutoffs are smooth, and the program's warnings quote their upper ends, 10% higher.) Another method may prefer another site, spin or path than r²SCAN's. DD-PBE0 is PBE0 with 1/ε∞ of exact exchange, here 0.44. A full shell with a wide gap was tested for a magnetic state only in r²SCAN. There is no spin–orbit coupling, and no thermal or zero-point term. A cell's highest filled and lowest empty Kohn–Sham levels are given where they lie at the guest, shifted for its images, which can put them outside the gap.", "cells": "The film is modelled by 5 periodic cells, with no surface, which were chosen from 12 for a low energy and a wide gap. Each was built from chosen groups, with no dangling bond, by Wooten, Winer and Weaire's bond switching on our own rough springs, at a chosen 1.75 g/cm³, so its chemistry is assumed, and a deposited film has more defects. The learned potential PET-MAD-S 1.6 then relaxed each, with or without a brief anneal, and kept whichever of 50 or more local disturbances lowered it, and r²SCAN+rVV10 relaxed it to zero stress. This record uses 3 of them.", "check_against_measurements": "This film and charge haven't been checked. In the method's main check, which it missed, singly charged ions' barriers in SiO₂ and As₂Se₃ were about a quarter too low. Six looser comparisons were from 56% too low to 31% too high, and four disputed or doubtful measurements were missed by factors of 2 to 9.", "known_errors": "Cells' barriers scatter by a median 21% of their mean. A missed chain leaves a barrier too high, and a missed site too low. Searched twice as hard from another seed, 11 barriers under 2.8 eV moved by a mean of 7% (37% at worst). Higher ones are usually too high: 11 moved by a mean of 12% (39% at worst), mostly downwards. The RPA, at r²SCAN's structures, differed from 113 full shells' barriers by a mean of 4%, and VASP's r²SCAN from 14 barriers by 1%. In cells four times as large, 9 barriers at charge +1 moved by a mean of 1.4%, and 3 other saddles weren't found again. Real films have rarer and deeper traps, and other defects, than a few small cells do.", "film_alone": {"atoms_in_a_cell": {"Si": 32, "C": 16, "O": 48, "H": 32}, "density_g_per_cm3": 1.85, "r²SCAN_permittivity_at_Γ_as_a_median_of_three_cells": {"static": 3.51, "optical": 2.25}, "gap_at_Γ_eV": {"r²SCAN": 5.6, "r²SCAN+rVV10": 5.43, "PBEsol": 5.04, "HSE06": 6.34, "DD-PBE0": 8.67}}, "definitions": "A cell's barrier is the highest top on the lowest chain of hops found that takes the guest from its lowest site to a site at least 10 Å away, and counts from the lowest site. The search, in r²SCAN, pulled the guest from the low sites in many directions, ran elastic bands between some of them, converged the saddles that mattered, and relaxed to both sides of each. The other methods were run only at the first site and r²SCAN's one or two highest tops, so they can miss their own highest. It's that atom's own barrier, with no field and no other defect. The charge is the whole cell's, and the barrier has no correction for its images. The film's strain energy is that of its atoms as they stand, with the guest taken away, over the untouched film. Its lasting change compares the last site with the first, each emptied and relaxed. Two of the film's atoms count as bonded up to 0.33 Å over their covalent radii's sum, unless both are Si, Ge, B or P and they share two or more N, O or C neighbours. A bond is listed as broken or made only if their distance also changes by over 0.5 Å, and a metal's contacts with metals, Si or Ge aren't listed.", "this_charge's_mean_energy_over_the_stablest_at_mid-gap_eV": {"r²SCAN": 0.0, "HSE06": 0.0}, "mean_barrier_eV": {"r²SCAN": 1.32, "r²SCAN+rVV10": 1.31, "PBEsol": 1.2, "HSE06": 1.35, "DD-PBE0": 1.36}, "methods_spread_percent_of_r²SCAN's": 12, "methods_agree_on_the_cells'_order": true, "rates": {"about": "log₁₀ of the rate a second of such a move, from each method's mean barrier, with an assumed prefactor of 10¹³ a second, no field, and the film and the charge unchanged. An error of 0.2 eV is 1.5 powers of ten at 400 °C.", "100 °C": {"r²SCAN": -4.8, "r²SCAN+rVV10": -4.7, "PBEsol": -3.2, "HSE06": -5.2, "DD-PBE0": -5.4, "r²SCAN's_slowest_and_fastest_cells": [-12.6, 2.1]}, "400 °C": {"r²SCAN": 3.1, "r²SCAN+rVV10": 3.2, "PBEsol": 4.0, "HSE06": 2.9, "DD-PBE0": 2.8, "r²SCAN's_slowest_and_fastest_cells": [-1.2, 7.0]}}, "by_cell": {"cell 1": {"search": "192 pulls and 3 bands met 14 sites and 7 converged saddles, in 6,237 force calls, of which the last 3,742 gained little or nothing.", "barrier_eV": {"r²SCAN": 1.27, "r²SCAN+rVV10": 1.25, "PBEsol": 1.19, "HSE06": 1.29, "DD-PBE0": 1.29}, "r²SCAN": {"lowest_site": {"film's_bonds_changed": "none", "neighbours_Å": "O 2.87, O 2.96, O 3.03, O 3.17", "guest's_Bader_charge_e": 0.94, "cell's_moment_μB": 0, "film's_strain_energy_eV": 0.19, "atoms_within_3.6_Å_of_the_guest_xyz": "O 1.49 -1.81 1.65; O -1.07 2.53 1.09; O 2.84 -0.98 -0.44; O -0.61 0.84 3.00; H -1.21 -2.86 1.45"}, "highest_top": {"distance_from_the_lowest_site_Å": 5.3, "film's_bonds_changed_since_then": "none", "neighbours_Å": "H 2.45, H 2.66, O 2.74, O 2.80, H 2.92, O 3.32", "guest's_Bader_charge_e": 0.91, "cell's_moment_μB": 0, "film's_strain_energy_eV": 0.63, "atoms_within_3.6_Å_of_the_guest_xyz": "H -0.07 -0.70 -2.34; H 1.74 1.46 1.38; O -1.99 -1.33 1.34; O 0.00 -0.55 2.75; H 1.47 2.41 -0.76; C -0.82 -1.26 -2.89; O -3.05 -0.91 -0.94; H 0.21 2.80 -1.94; C 1.67 1.79 2.42; Si -1.57 -1.02 2.91; H 3.44 -0.10 -0.60"}, "hops": [{"top_eV": 1.27, "neighbours_at_the_top_Å": "H 2.45, H 2.66, O 2.74, O 2.80, H 2.92, O 3.32", "next_site_eV": 0.61, "neighbours_there_Å": "H 2.71, O 2.84, H 3.06, O 3.08, O 3.21", "guest_moves_Å": 9.2, "film's_largest_move_Å": 0.5, "lesser_sites_passed": 1}, {"top_eV": 1.01, "neighbours_at_the_top_Å": "H 2.38, H 2.58, O 2.80, O 2.82, O 3.20", "next_site_eV": 0.81, "neighbours_there_Å": "H 2.60, O 2.61, O 2.81, O 2.84, O 2.88, O 2.96, O 3.08, O 3.19", "guest_moves_Å": 3.5, "film's_largest_move_Å": 0.6, "lesser_sites_passed": 1}], "film's_bonds_changed_at_the_end": "none", "lasting_change_in_the_film_eV": 0.0}}, "cell 2": {"search": "124 pulls and 0 bands met 12 sites and 4 converged saddles, in 5,041 force calls, of which the last 3,731 gained little or nothing.", "barrier_eV": {"r²SCAN": 1.9, "r²SCAN+rVV10": 1.87, "PBEsol": 1.67, "HSE06": 1.93, "DD-PBE0": 1.97}, "r²SCAN": {"lowest_site": {"film's_bonds_changed": "none", "neighbours_Å": "H 2.90, O 2.94, O 3.12, O 3.18, O 3.24, O 3.38", "guest's_Bader_charge_e": 0.93, "cell's_moment_μB": 0, "film's_strain_energy_eV": 0.19, "atoms_within_3.6_Å_of_the_guest_xyz": "H 1.52 -1.49 -1.96; O -1.22 2.63 -0.46; O -1.76 -2.02 1.61; O 2.95 -1.17 -0.02; O 2.91 1.36 0.44; H 0.03 -2.44 -2.14; O 1.13 3.17 0.33; C 1.04 -2.28 -2.54"}, "highest_top": {"distance_from_the_lowest_site_Å": 5.5, "film's_bonds_changed_since_then": "none", "neighbours_Å": "H 2.48, O 2.66, O 2.75, O 2.89, O 2.90, O 3.04, O 3.38", "guest's_Bader_charge_e": 0.88, "cell's_moment_μB": 0, "film's_strain_energy_eV": 1.29, "atoms_within_3.6_Å_of_the_guest_xyz": "H 0.10 0.91 -2.31; O -1.18 -0.04 2.38; O 1.26 0.78 2.32; C -0.11 -0.02 -2.82; O 2.71 -0.68 0.72; O 1.73 -1.95 -1.27; O -2.41 -1.70 0.74; H 0.67 3.04 0.62; Si -2.62 -0.53 1.85; Si 1.15 -1.44 -2.71; Si -0.13 0.93 3.20; O -2.35 -1.59 -1.83; Si 2.49 -0.33 2.31; O -3.34 0.71 1.08"}, "hops": [{"top_eV": 1.9, "neighbours_at_the_top_Å": "H 2.48, O 2.66, O 2.75, O 2.89, O 2.90, O 3.04, O 3.38", "next_site_eV": 0.39, "neighbours_there_Å": "H 2.90, O 2.93, H 2.94, O 3.17, O 3.35, O 3.44, O 3.45", "guest_moves_Å": 8.5, "film's_largest_move_Å": 0.4}, {"top_eV": 0.73, "neighbours_at_the_top_Å": "H 2.46, H 2.63, O 2.86, O 2.87, O 3.12, O 3.18, O 3.41", "next_site_eV": 0.0, "neighbours_there_Å": "H 2.90, O 2.94, O 3.12, O 3.18, O 3.24, O 3.38", "guest_moves_Å": 6.5, "film's_largest_move_Å": 0.4}], "film's_bonds_changed_at_the_end": "none", "lasting_change_in_the_film_eV": 0.0}}, "cell 3": {"search": "185 pulls and 3 bands met 13 sites and 6 converged saddles, in 4,215 force calls, of which the last 3,613 gained little or nothing.", "barrier_eV": {"r²SCAN": 0.8, "r²SCAN+rVV10": 0.8, "PBEsol": 0.75, "HSE06": 0.82, "DD-PBE0": 0.81}, "r²SCAN": {"lowest_site": {"film's_bonds_changed": "none", "neighbours_Å": "O 2.79, O 2.87, O 2.93, H 2.95, O 3.12", "guest's_Bader_charge_e": 0.92, "cell's_moment_μB": 0, "film's_strain_energy_eV": 0.26, "atoms_within_3.6_Å_of_the_guest_xyz": "O 2.29 -0.33 1.56; O 0.71 2.71 0.60; O -2.82 -0.34 0.70; H -1.44 -1.84 -1.80; O 1.93 -2.45 -0.01; H 2.44 -0.52 -2.17; C -2.24 -2.36 -1.27; O 2.94 1.84 -0.43; Si 2.88 -1.81 1.16"}, "highest_top": {"distance_from_the_lowest_site_Å": 3.9, "film's_bonds_changed_since_then": "none", "neighbours_Å": "H 2.44, O 2.71, O 2.87, H 3.00, O 3.05, O 3.07", "guest's_Bader_charge_e": 0.9, "cell's_moment_μB": 0, "film's_strain_energy_eV": 0.5, "atoms_within_3.6_Å_of_the_guest_xyz": "H 2.13 -0.35 1.13; O -2.26 1.14 -0.96; O -2.22 -1.48 -1.07; H -0.59 -2.83 0.81; O -0.33 2.84 -1.04; O 2.08 2.08 -0.89; C 3.05 -0.20 0.58; Si -2.89 -0.14 -1.74; Si 3.13 0.82 -1.00; O 2.64 -0.16 -2.24; Si -1.94 2.75 -0.92; H -3.09 -1.32 1.02"}, "hops": [{"top_eV": 0.8, "neighbours_at_the_top_Å": "H 2.44, O 2.71, O 2.87, H 3.00, O 3.05, O 3.07", "next_site_eV": 0.39, "neighbours_there_Å": "H 2.78, H 2.97, H 3.02, O 3.03, H 3.05, O 3.08, O 3.12, O 3.15", "guest_moves_Å": 5.4, "film's_largest_move_Å": 0.8}, {"top_eV": 0.65, "neighbours_at_the_top_Å": "H 2.66, H 2.75, H 2.81, O 3.19", "next_site_eV": 0.35, "neighbours_there_Å": "O 2.88, O 2.94, O 3.02, H 3.03, H 3.05, H 3.06", "guest_moves_Å": 5.0, "film's_largest_move_Å": 0.3, "lesser_sites_passed": 1}, {"top_eV": 0.62, "neighbours_at_the_top_Å": "H 2.85, O 3.02, O 3.21", "next_site_eV": 0.0, "neighbours_there_Å": "O 2.79, O 2.87, O 2.93, H 2.95, O 3.12", "guest_moves_Å": 4.3, "film's_largest_move_Å": 0.8}], "film's_bonds_changed_at_the_end": "none", "lasting_change_in_the_film_eV": 0.0}}}, "doubts": ["Some of these results are doubtful; see the notes after them."], "notes_on_the_results": {"doubts": ["In cell 2 a clearly lower chain goes 9.5 Å, so the barrier depends much on the distance that is asked."]}, "run_times": ["further relaxations at one charge, in r²SCAN at the searches' cutoff, in our DFT code, 3 runs (129 atoms): 807 to 1,081 s each on 8 vCPUs (Intel Xeon).", "a stretch of the search for hops, in r²SCAN at the searches' cutoff, in our DFT code, 3 runs (129 atoms): 5,734 to 7,294 s each on 16 vCPUs (AMD EPYC, Intel Xeon).", "single points in r²SCAN, with the search for lower states, in our DFT code, 6 runs (128 to 129 atoms): 74 to 330 s each on 8 vCPUs (AMD EPYC, Intel Xeon).", "single points in r²SCAN, then r²SCAN+rVV10, then PBEsol, with the search for lower states, in our DFT code, 7 runs (129 atoms): 69 to 186 s each on 8 vCPUs (AMD EPYC, AMD EPYC 9755, Intel Xeon).", "single points in HSE06, then DD-PBE0, with the search for lower states, in our DFT code, 7 runs (129 atoms): 16 to 25 s each on one H100.", "relaxations of the film with the guest taken out, in r²SCAN at the searches' cutoff, in our DFT code, 3 runs (128 atoms): 140 to 444 s each on 4 vCPUs (AMD EPYC, Intel Xeon)."]}